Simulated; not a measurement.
{"formula": "VMo5", "space_group": "Cmmm", "property": "orbital make-up of the electronic states", "method": {"name": "r²SCAN, with Löwdin's projections of the states", "program": "our DFT code", "known_error": "In our tests on 61 crystals, our DFT code and VASP agreed within 0.05 eV on a centre and 1 point on a share nine times in ten, but another choice of orbitals often changes a share by 10 to 60% of itself, and typically moves a centre by 0.1 eV, or by 0.3 for an early metal's d and 0.7 for a metal's p."}, "notes": ["Our DFT code projects the states on free atoms' orbitals, made orthogonal by Löwdin's method, and our own script averages over energy, so counts and shares are approximate.", "A shell's centre is the mean energy of the middle 80% of its filled states, over all its element's atoms, and its marks are the means around their 10% and 90% points. Its count includes its share of the bonds, so a formally empty shell has one too.", "Energies are from the Fermi level, and states are counted down to −17 eV. A shell may have gaps between its marks, so its centre is a mean and needn't be a level. Weight in a distant band can pull a mark far out, and the centre too.", "Densities of states are of both spins, and are converged to about 5%, except beside narrow peaks and in dips. Those at the Fermi level are averaged over about 0.1 eV, so beside a steep edge they take in its tail.", "The rest of the states lies in shells that aren't named, such as most elements' outer s, or in no orbital, as between the atoms. Most metals' empty p shells aren't projected on, so their neighbours' counts and shares take in part of that weight."], "structure": {"cell": {"a": 4.418, "b": 9.369, "c": 4.413}, "sites": [["V", "2a", 0, 0, 0], ["Mo", "2c", 0.5, 0, 0.5], ["Mo", "4i", 0, 0.3333, 0], ["Mo", "4j", 0, 0.1654, 0.5]], "relaxed_in": "r²SCAN", "starting_structure": "a calculated one from the Alexandria database"}, "values": {"filled_shells": {"V 3d": {"electrons_per_atom": 3.8, "centre_eV": -1.93, "lower_mark_eV": -4.0, "upper_mark_eV": -0.6}, "Mo 4d": {"electrons_per_atom": 5.2, "centre_eV": -2.78, "lower_mark_eV": -4.6, "upper_mark_eV": -1.0}}, "states_at_the_fermi_level_per_eV_per_atom": 0.48, "mean_states_per_eV_per_atom_in_ranges_from_the_fermi_level": {"−1.5 to 0 eV": 0.88, "−0.3 to 0 eV": 0.48, "0 to 0.3 eV": 0.52, "0 to 1.5 eV": 0.86}, "shares_at_the_fermi_level_percent": {"Mo 4d": 62, "V 3d": 23, "the rest": 15}, "states_at_the_fermi_level_per_eV_per_atom_of_its_element": {"V 3d": 0.66, "Mo 4d": 0.36}}, "ground_state": {"method": "r²SCAN", "program": "our DFT code", "energy_above_hull_meV_per_atom": 0, "magnetic_order": "none"}, "notes_on_the_results": {"notes": ["Within 1.5 eV of the Fermi level the density of states, per eV and atom and averaged over about 0.1 eV, is highest (1.62) at −1.45 eV. Within 1.5 eV of the Fermi level it is lowest (0.47) at −0.45 eV."]}, "run_times": {"this_property": ["Our DFT code, r²SCAN single point with density of states (6 atoms, 648 k-points, 4,335-point k-mesh for the density of states): 18 s on 16 vCPUs (AMD EPYC)."]}}